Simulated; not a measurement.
{"formula": "Ba(PF6)F", "space_group": "P-1", "property": "surface energy and band edges", "of": {"face": "(0 1 0)", "termination": "half a plane of F, with F at 0.52 Å beneath it as cut"}, "method": {"name": "r²SCAN on a slab, with HSE06 for the band edges that are marked so", "program": "dft", "known_error": "In our tests on ten faces, ionisation energies were on average 0.4 eV off in HSE06 and 0.8 in r²SCAN, and up to 1.1 and 1.7 too low (MgO), and seven faces' affinities 0.3 and 0.4 eV off on average, and up to 0.9 and 1.2; the surface energy is untested."}, "notes": ["The cut leaves half of one plane on each side, and a face that ends in a whole plane can have very different values.", "The cut breaks 11.6 Ba–F (2.89 to 3.01 Å) bonds per nm², for the two new faces together.", "The slab is bare and stoichiometric. A learned potential (PET-OMat) chose its cut and starting positions, from which r²SCAN relaxed it, with its middle held. A reconstruction may have been missed.", "The remaining notes are on the crystal's structure and ground state.", "The gap of a halide in r²SCAN is typically 25 to 35% too narrow, by our tests."], "caution": "Some of these results are doubtful; see the notes after them.", "structure": {"cell": {"a": 4.705, "b": 7.306, "c": 7.516, "alpha": 106.23, "beta": 102.12, "gamma": 90.3}, "sites": [["Ba", "2i", 0.1691, 0.3317, 0.2772], ["P", "2i", 0.3576, 0.1907, 0.7951], ["F", "2i", 0.1096, 0.0691, 0.8459], ["F", "2i", 0.1492, 0.1808, 0.5941], ["F", "2i", 0.2149, 0.386, 0.8942], ["F", "2i", 0.2837, 0.5905, 0.5946], ["F", "2i", 0.3951, 0.6865, 0.2478], ["F", "2i", 0.4367, 0.7954, 0.9973], ["F", "2i", 0.5048, 0.0045, 0.2964]], "relaxed_in": "r²SCAN", "starting_structure": "a guess, made by putting other elements into another crystal's structure, and relaxing or resizing it with learned potentials", "slab": {"atoms": 54, "thickness_A": 21.0, "surface_cell": {"a": 4.71, "b": 7.52, "gamma": 77.9}}}, "values": {"surface_energy_J_per_m2": 0.18, "ionisation_energy_eV": 8.84, "electron_affinity_eV": 1.45, "ionisation_energy_hse06_eV": 9.88, "electron_affinity_hse06_eV": 1.19, "gap_at_face_eV": 7.39, "tensile_surface_stress_averaged_over_directions_N_per_m": 0.2, "outer_atoms_move_out_from_slab_middle_A": {"F": 0.0}}, "ground_state": {"method": "r²SCAN", "program": "dft", "energy_above_hull_meV_per_atom": 0, "magnetic_order": "none"}, "notes_on_the_results": {"notes": ["The gap is wider than any in our tests, so the band edges may be off by more than in those.", "Another cut of this face gives 0.37 J/m²."]}, "run_times": {"this_property": ["The learned potential PET-OMat, first guess at the structure, which DFT may not use (18 atoms): 13 s on 4 vCPUs (AMD EPYC).", "The learned potential PET-OMat, screening and relaxations of candidate slabs, 3 runs (at most 128 atoms): from 2.6 min (1 face) to 12 min (15 faces) on 16 vCPUs (AMD EPYC), summing to 18 min.", "r²SCAN relaxation in a fixed cell, 8 runs (cell with vacuum): from 23 s (36 atoms, 12 k-points, 11 steps) to 56 s (54 atoms, 8 k-points, 15 steps) on 16 vCPUs (AMD EPYC), summing to 4.4 min.", "r²SCAN single point, 10 runs: from 7 s (18 atoms, 75 k-points) to 30 s (72 atoms, 15 k-points, cell with vacuum) on 16 vCPUs (AMD EPYC), summing to 2.9 min.", "r²SCAN single point, 5 runs: from 12 s (18 atoms, 60 k-points) to 25 s (36 atoms, 6 k-points, cell with vacuum) on 4 vCPUs (AMD EPYC), summing to 94 s.", "r²SCAN single point with band energies, 4 runs (15 k-points, bands at 29 k-points, cell with vacuum): from 35 s (54 atoms) to 64 s (72 atoms) on 16 vCPUs (AMD EPYC), summing to 3.2 min.", "r²SCAN single point with band energies, 2 runs (18 atoms, bands at 1 k-point): 9 s (40 k-points) and 10 s (24 k-points) on 4 vCPUs (AMD EPYC).", "HSE06 single point, 5 runs: from 11 s (18 atoms, 24 k-points) to 59 s (54 atoms, 6 k-points, cell with vacuum) on 16 vCPUs (AMD EPYC), summing to 3.0 min.", "Together these used 8.4 vCPU-hours.", "These runs were for 4 cuts of its faces together."]}}